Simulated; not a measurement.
{"formula": "MgSe2", "space_group": "C2/m", "property": "band gap", "method": {"name": "HSE06, without phonons or spin–orbit coupling, but for the values that name the coupling", "program": "dft", "known_error": "In our tests on 27 semiconductors to which it gave under 1 eV, HSE06 missed the measured gap by 0.2 eV on average."}, "notes": ["The change that spin–orbit coupling makes to the gap is from HSE06 made self-consistent with it.", "Coordinates of k are in the reciprocal axes of the conventional cell."], "caution": "The crystal's structure or ground state is in some doubt; see the notes after the results.", "values": {"band_gap_eV": 0.57, "gap_type": "direct", "valence_top_at": "zone-boundary point k = (0, 0, 0.5)", "conduction_bottom_at": "zone-boundary point k = (0, 0, 0.5)", "least_direct_gap_eV": 0.57, "band_gap_with_spin_orbit_eV": 0.55, "least_direct_gap_with_spin_orbit_eV": 0.55}, "structure": {"cell": {"a": 6.886, "b": 4.328, "c": 5.425, "beta": 115.58}, "sites": [["Mg", "2a", 0, 0, 0], ["Se", "4i", 0.4385, 0, 0.2584]], "relaxed_in": "r²SCAN+rVV10", "starting_structure": "a calculated one from the Alexandria database"}, "ground_state": {"method": "r²SCAN+rVV10", "program": "dft", "energy_above_hull_meV_per_atom": 130, "band_gap_eV": 0.1, "magnetic_order": "none"}, "notes_on_the_results": {"notes": ["The remaining notes are on the crystal's structure and ground state.", "The crystal lies 130 meV per atom above another structure of this formula, one from the Materials Project in space group Pa-3."]}, "run_times": {"this_property": ["HSE06 single point with band energies, 2 runs (3 atoms, 240 k-points): 17 s (bands at 4 k-points) and 18 s (bands at 5 k-points) on 16 vCPUs (Intel Xeon).", "r²SCAN+SOC single point with band energies (3 atoms, 160 k-points, with a search for the band edges over many further k-points): 15 s on 4 vCPUs (Intel Xeon).", "HSE06+SOC single point with band energies, 2 runs (3 atoms, 240 k-points): 83 s (bands at 1 k-point) and 90 s (bands at 5 k-points) on 16 vCPUs (Intel Xeon).", "r²SCAN single point, 2 runs (3 atoms): 6 s (144 k-points) and 9 s (567 k-points) on 4 vCPUs (Intel Xeon).", "r²SCAN single point with band energies, 2 runs (3 atoms, 288 k-points): 7 s (bands at 19 k-points) and 14 s (bands at 449 k-points) on 4 vCPUs (Intel Xeon).", "Together these used 59 vCPU-minutes."]}}